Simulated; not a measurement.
{"formula": "MnScO3", "space_group": "P2_1/c", "property": "electronic permittivity and Born charges", "method": {"name": "HSE06 perturbation theory, with the ions held, on the structure from r²SCAN+U (U = 1.7 eV on Mn), in its magnetic order", "program": "dft", "known_error": "In our tests of HSE06 on 15 magnetic insulators, beside four in which it gave no value or didn't finish, the electronic permittivity was typically 6% from the measured one, and no crystal's mean error was much over 10%, except in two compounds of Eu, whose values were 20 and 51% too high."}, "notes": ["The indices and the reflectance, at normal incidence, hold well below the gap and above the vibrations, and the polarisability is by Clausius and Mossotti's relation. A single permittivity is a mean over directions, and the single index and the reflectance follow from the mean electronic permittivity. The principal indices are listed lowest first, and the birefringence is their spread.", "Tensors have x along a and y in the plane of a and b, and a Born tensor is that of the atom at its site's listed position, with a row for each direction of the field. An element's sites are numbered in the structure's order.", "The structure's stability wasn't tested in HSE06.", "The remaining notes are on the crystal's structure and ground state.", "A real form can lie above another if it is made at high pressure or temperature. DFT can also misrank two forms, as r²SCAN puts rutile above anatase, and hcp Co above bcc.", "In our tests on oxides, the gap in r²SCAN with a U missed measured ones by 0.5 eV on average, and was about as often too wide as too narrow.", "r²SCAN+U can choose the wrong magnetic order, or give one to a crystal that really has none."], "caution": "Some of these results are doubtful; see the notes after them.", "structure": {"cell": {"a": 5.058, "b": 5.372, "c": 8.958, "beta": 120.02}, "sites": [["Mn", "2a", 0, 0, 0], ["Mn", "2d", 0.5, 0, 0.5], ["Sc", "4e", 0.205, 0.0726, 0.73], ["O", "4e", 0.1299, 0.1879, 0.4485], ["O", "4e", 0.197, 0.6804, 0.4016], ["O", "4e", 0.4239, 0.0758, 0.2732]], "relaxed_in": "r²SCAN+U (U = 1.7 eV on Mn)", "starting_structure": "a calculated one from the Materials Project"}, "values": {"electronic_permittivity": 5.01, "refractive_index": 2.24, "principal_refractive_indices": [2.13, 2.264, 2.32], "birefringence": 0.19, "reflectance_below_the_gap": 0.146, "electronic_polarisability_Å3_per_formula_unit": 7.2, "electronic_permittivity_tensor": [[5.1, 0, -0.4], [0, 5.13, 0], [-0.4, 0, 4.82]], "born_charges_e": [{"site": "Mn1", "mean": 3.37, "tensor": [[3.25, 0.42, -0.74], [0, 3.72, 0.17], [-0.49, 0.48, 3.14]]}, {"site": "Mn2", "mean": 3.42, "tensor": [[3.63, 0.1, -0.08], [-0.14, 3.08, -0.22], [-0.43, -0.29, 3.54]]}, {"site": "Sc", "mean": 3.85, "tensor": [[3.97, 0.36, -0.28], [0.07, 4.06, -0.03], [-0.16, 0.24, 3.52]]}, {"site": "O1", "mean": -2.37, "tensor": [[-2.33, 0.63, 0.09], [0.59, -2.82, -0.31], [-0.02, -0.21, -1.96]]}, {"site": "O2", "mean": -2.41, "tensor": [[-2.58, -0.1, 0.44], [-0.28, -2.55, -0.05], [0.34, -0.13, -2.1]]}, {"site": "O3", "mean": -2.46, "tensor": [[-2.5, 0.4, 0.16], [0.55, -2.09, 0.27], [0.31, 0.35, -2.79]]}]}, "ground_state": {"method": "r²SCAN+U", "program": "dft", "energy_above_hull_meV_per_atom": 51, "magnetic_order": "ferromagnetic", "kind_of_order_is_decided_in_this_method": false}, "notes_on_the_results": {"notes": ["Where the gap without exact exchange is narrow or closed, as it is here, HSE06's electronic permittivity can be far off.", "The remaining notes are on the crystal's structure and ground state.", "The crystal lies 51 meV per atom above another structure of this formula, one from the Materials Project in space group P6_3cm.", "The magnetic order is undecided, since the lowest states are too close to rank with confidence.", "The gap depends on the order: in r²SCAN+U and on the same k-points, another state, with opposed spins and no net moment, has a gap that is 0.35 eV wider."]}, "run_times": {"this_property": ["HSE06 single point (20 atoms, 40 k-points, spin-polarised): 3.0 min on 16 vCPUs (AMD EPYC).", "HSE06 DFPT permittivity and Born charges with their ground state (20 atoms, 40 k-points, spin-polarised): 13 min on 32 vCPUs (AMD EPYC).", "Together these used 7.5 vCPU-hours."]}}